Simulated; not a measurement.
{"formula": "Na3TaF8", "space_group": "C2/c", "property": "refractive index and optical absorption", "method": {"name": "r²SCAN by independent particles, moved to HSE06's gap, without excitons, local fields, phonons or spin–orbit coupling", "program": "dft", "known_error": "In our tests on 54 crystals with direct gaps over 1.2 eV, it missed the refractive index measured below the gap by 3% on average, while Abbe numbers were about a quarter too high, and absorption near the edge was often only half the measured."}, "notes": ["The onsets share the error of HSE06's gap. We have no test on such crystals, and in our tests on other compounds of early transition metals HSE06 was usually wider than the measured gap, mostly an edge of absorption, by 0.4 to 1.0 eV.", "Coordinates of k are in the reciprocal axes of the conventional cell.", "The remaining notes are on the crystal's structure and ground state.", "The gap of a halide in r²SCAN is typically 25 to 35% too narrow, by our tests."], "caution": "The crystal's structure or ground state is in some doubt; see the notes after the results.", "values": {"refractive_index_at_long_wavelengths": 1.47, "electronic_permittivity": 2.15, "refractive_index_at_589_nm": 1.47, "refractive_index_at_589_nm_by_polarisation": {"along b": 1.46, "at 45° from a": 1.48, "at 14° from c": 1.49}, "birefringence_at_long_wavelengths": 0.027, "birefringence_at_589_nm": 0.028, "abbe_number": 79, "onset_of_direct_absorption_at_1_per_μm_eV": 7.58, "onset_above_band_gap_eV": 0.33, "onset_of_direct_absorption_at_10_per_μm_eV": 8.35, "direct_absorption_at_589_nm_per_μm": 0, "efficiency_of_an_ideal_solar_cell_0.5_μm_thick_by_direct_absorption_percent": 0.0}, "structure": {"cell": {"a": 11.506, "b": 5.336, "c": 11.084, "beta": 120.81}, "sites": [["Na", "4c", 0.25, 0.25, 0], ["Na", "8f", 0.1352, 0.2421, 0.6008], ["Ta", "4e", 0, 0.3164, 0.25], ["F", "8f", 0.0575, 0.4614, 0.9174], ["F", "8f", 0.062, 0.1276, 0.1387], ["F", "8f", 0.1563, 0.1102, 0.3909], ["F", "8f", 0.1676, 0.487, 0.7858]], "relaxed_in": "r²SCAN", "starting_structure": "a measured one from the Crystallography Open Database"}, "ground_state": {"method": "r²SCAN", "program": "dft", "energy_above_hull_meV_per_atom": 0, "magnetic_order": "none"}, "notes_on_the_results": {"notes": ["Every transition is moved up by 1.60 eV, which makes the least direct gap 7.30 eV, as in HSE06. The band gap in HSE06 is 7.25 eV, and without phonons nothing is absorbed between the two.", "The transition across r²SCAN's least direct gap, at the zone-boundary point k = (1, 0, 0), is forbidden or nearly so: its Kane energy 2|p|²/m is under 0.01 eV. The first transition at that point whose mean Kane energy is 1 eV or more lies 1.97 eV higher.", "Some polarisation reaches 1 per μm at 7.51 eV, and at 7.89 eV all of them do, a spread of 0.38 eV. The first polarisation lies nearly perpendicular to the bc plane and the last along b, 90° apart.", "Up to 14 eV, the mean ε₂, smoothed, has peaks of 1.5 at 9.0 eV, 0.55 at 9.9 eV, 3.6 at 11.6 eV and 3.4 at 12.3 eV.", "The remaining notes are on the crystal's structure and ground state.", "Learned potentials relaxed some other structures of this formula and put them higher, and DFT didn't calculate them, so one may still be lower."]}, "run_times": {"this_property": ["HSE06 single point with band energies (24 atoms, 24 k-points, bands at 3 k-points): 24 s on 16 vCPUs (AMD EPYC).", "r²SCAN single point with independent-particle optics, 2 runs (24 atoms, 72 k-points): 25 s (1 k-point for the optics, 57 empty bands) and 8.7 min (81 empty bands) on 4 vCPUs (AMD EPYC).", "Together these used 43 vCPU-minutes."]}}